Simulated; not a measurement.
{"formula": "CsRb2CrCl6", "space_group": "P2_1/c", "property": "Bader charges", "method": {"name": "r²SCAN+U+rVV10 (U = 1 eV on Cr), with Bader's analysis of the density", "program": "our DFT code", "known_error": "In our tests on over 100 crystals, our DFT code's and VASP's mean charges of an element differed by 0.01 e in the median, and by about 0.3 e at most, in perchlorates, where our DFT code's match a calculation with all the electrons."}, "notes": ["A Bader charge is not an oxidation state: in a salt it's usually smaller, and in an alloy it also counts how the atoms share the space.", "Our own script averages the atoms' charges, and gives any maximum of the density on a bond between two like atoms of a non-metal or metalloid to those atoms.", "The remaining notes are on the crystal's structure and ground state.", "In our tests on five chlorides and bromides, the gap in r²SCAN with a U was up to 1.5 eV too narrow.", "r²SCAN+U+rVV10 can choose the wrong magnetic order, or give one to a crystal that really has none."], "caution": "The crystal's structure or ground state is in some doubt; see the notes after the results.", "structure": {"cell": {"a": 7.378, "b": 8.065, "c": 13.129, "beta": 126.83}, "sites": [["Cs", "2a", 0, 0, 0], ["Rb", "4e", 0.2778, 0.0741, 0.7461], ["Cr", "2d", 0.5, 0, 0.5], ["Cl", "4e", 0.1703, 0.0608, 0.2949], ["Cl", "4e", 0.2794, 0.6541, 0.0429], ["Cl", "4e", 0.4412, 0.246, 0.5779]], "relaxed_in": "r²SCAN+U+rVV10 (U = 1 eV on Cr)", "starting_structure": "a calculated one from the Alexandria database"}, "values": {"mean_charges_e": {"Cs": 0.87, "Rb": 0.87, "Cr": 1.69, "Cl": -0.72}, "mean_basin_volumes_Å3": {"Cs": 38.1, "Rb": 28.7, "Cr": 9.2, "Cl": 33.6}}, "ground_state": {"method": "r²SCAN+U+rVV10", "program": "our DFT code", "energy_above_hull_meV_per_atom": 45, "magnetic_order": "ferromagnetic", "kind_of_order_is_decided_in_this_method": false}, "notes_on_the_results": {"notes": ["The remaining notes are on the crystal's structure and ground state.", "The magnetic order is undecided, since the lowest states are too close to rank with confidence. The spins lie 7.4 Å or more apart and hardly couple, so they would be paramagnetic at all but the lowest temperatures."]}, "run_times": {"this_property": ["Our DFT code, r²SCAN+U+rVV10 single point with Bader charges (20 atoms, 72 k-points, spin-polarised): 82 s on 16 vCPUs (Intel Xeon)."]}}